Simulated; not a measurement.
{"formula": "Y3Pd4", "space_group": "R-3", "property": "surface energy and work function", "of": {"face": "(1 0 -1 1)", "terminations": ["Pd, with Y at 0.17 Å, Pd at 0.31 Å and Y at 0.44 Å beneath it as cut", "Pd, with Y at 0.26 Å, Y at 0.92 Å, Pd at 1.15 Å and Pd at 1.40 Å beneath it as cut"]}, "method": {"name": "r²SCAN on a slab", "program": "dft", "known_error": "In our r²SCAN tests, work functions were 0.2 eV too low on average and up to 0.7 (37 faces of 16 crystals), and five elements' mean surface energies within 21% of measurement; compounds' are untested."}, "notes": ["The surface stress is rough: in our test on one face of a metal, it went from 0.8 to 1.9 N/m with the mesh and the thickness.", "The cut breaks 26.6 Y–Pd (2.85 to 3.33 Å) and 8.9 Pd–Pd (2.86 to 3.52 Å) bonds per nm², for the two new faces together.", "The slab's two sides differ, so its energy and stress are their means, and any pair of numbers is in the order of the terminations.", "The slab is bare and stoichiometric. A learned potential (PET-OMat) chose its cut and starting positions, from which r²SCAN relaxed it, with its middle held. A reconstruction may have been missed, and no other thickness was tried."], "structure": {"cell": {"a": 13.205, "c": 5.725}, "sites": [["Y", "18f", 0.0406, 0.21, 0.2368], ["Pd", "3a", 0, 0, 0], ["Pd", "3b", 0, 0, 0.5], ["Pd", "18f", 0.0523, 0.2707, 0.7216]], "relaxed_in": "r²SCAN", "starting_structure": "a calculated one from the Materials Project", "slab": {"atoms": 42, "thickness_A": 15.4, "surface_cell": {"a": 7.86, "b": 7.86, "gamma": 114.3}}}, "values": {"mean_surface_energy_J_per_m2": 1.38, "work_function_eV": [3.6, 3.28], "mean_tensile_surface_stress_averaged_over_directions_N_per_m": 1.3, "outer_atoms_move_out_from_slab_middle_A": [{"Pd": -0.15}, {"Pd": -0.29}]}, "ground_state": {"method": "r²SCAN", "program": "dft", "energy_above_hull_meV_per_atom": 0, "magnetic_order": "none"}, "notes_on_the_results": {"notes": ["Another cut of this face gives 1.4 J/m², as the mean of its two sides.", "Another cut of this face gives 1.4 J/m²."]}, "run_times": {"this_property": ["The learned potential PET-OMat, first guess at the structure, which DFT may not use (14 atoms): 10 s on 4 vCPUs (AMD EPYC).", "The learned potential PET-OMat, screening and relaxations of candidate slabs, 3 runs (at most 112 atoms): from 60 s (1 face) to 5.2 min (13 faces) on 16 vCPUs (AMD EPYC), summing to 7.2 min.", "r²SCAN relaxation in a fixed cell, 6 runs (cell with vacuum): from 83 s (28 atoms, 35 k-points, 7 steps) to 4.1 min (84 atoms, 15 k-points, 6 steps) on 16 vCPUs (AMD EPYC), summing to 15 min.", "r²SCAN single point, 11 runs: from 47 s (14 atoms, 700 k-points) to 3.0 min (84 atoms, 28 k-points, cell with vacuum) on 16 vCPUs (AMD EPYC), summing to 19 min.", "Together these used 11 vCPU-hours.", "These runs were for 6 cuts of its faces together."]}}